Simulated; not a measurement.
{"formula": "Ag2In2GeSe6", "space_group": "Cc", "property": "the band gap in LAK, TASK, mTASK or HLE17, semilocal stand-ins for a hybrid", "method": {"name": "a meta-GGA made for gaps, starting from the crystal as relaxed in r²SCAN+rVV10", "program": "VASP 6.6.1", "settings": {"functional": "mTASK"}, "run_in": "mTASK", "in_general": "Each meta-GGA is self-consistent on the ground state's structure and magnetic order, without spin–orbit coupling. Against measured gaps, our mean signed errors for s–p semiconductors and for insulators over 4.5 eV were: TASK +0.1 and −0.5 eV, mTASK +0.4 and +0.5, LAK −0.2 and −2.4, HLE17 −0.3 and −1.7, and r²SCAN −0.6 and −2.5. All were low for oxides with empty d shells, and TASK averaged −0.7 in oxides and fluorides. VASP gives the levels, and our own scripts find the band edges. Any check in GPAW calls Libxc through a wrapper of our own for LAK and HLE17, and makes some of its PAW files afresh."}, "values": {"band_gap_in_mTASK_in_eV": 1.62, "excess_of_the_least_direct_gap_over_the_band_gap_in_mTASK_in_eV": 0}, "structure": {"cell": {"a": 12.758, "b": 7.512, "c": 12.707, "beta": 109.69}, "sites": [["Ag", "4a", 0, 0.0906, 0], ["Ag", "4a", 0.2044, 0.2883, 0.6659], ["In", "4a", 0.0231, 0.4051, 0.3102], ["In", "4a", 0.3406, 0.0632, 0.0084], ["Ge", "4a", 0.2747, 0.2364, 0.2502], ["Se", "4a", 0.0135, 0.2612, 0.4942], ["Se", "4a", 0.1953, 0.0082, 0.8072], ["Se", "4a", 0.1967, 0.2666, 0.0567], ["Se", "4a", 0.2305, 0.4863, 0.3374], ["Se", "4a", 0.3941, 0.2347, 0.6217], ["Se", "4a", 0.4674, 0.2455, 0.2949]], "relaxed_in": "r²SCAN+rVV10", "starting_structure": "a measured one from the Crystallography Open Database"}, "notes_on_the_results": {"notes": ["Band gap in mTASK, by VASP, on the structure that r²SCAN+rVV10 gave: 1.62 eV, direct, at Γ.", "Band gap in r²SCAN+rVV10 itself, by our DFT code in the ground state: 0.77 eV, direct, at Γ."]}, "run_times": {"this_calculation": ["VASP, mTASK ground state and band-edge search (22 atoms, 32 k-points): 47 min on 16 vCPUs (AMD EPYC)."]}}